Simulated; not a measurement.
{"formula": "Sr4P2Se", "space_group": "Fd-3m", "property": "effective masses", "method": {"name": "r²SCAN+rVV10 without spin–orbit coupling or phonons, as the bare bands' conductivity masses, averaged over each edge's carriers at 300 K", "program": "The DFT code and BoltzTraP2 26.3.1", "known_error": "We have no test on bands as narrow as its holes', whose masses depend strongly on the functional, and whose real carriers often hop as small polarons, while in our tests the electrons' masses of 12 semiconductors were 8% off HSE06's."}, "notes": ["The distance to the next band is the least at one k-point, among the states within 0.1 eV of the edge.", "The remaining notes are on the crystal's structure and ground state.", "The gap in r²SCAN+rVV10 is typically 20 to 30% too narrow, by our tests."], "values": {"electron_mass_mₑ": 0.43, "electron_density_of_states_mass_mₑ": 0.41, "effective_density_of_conduction_states_at_300_K_per_cm3": 6.5e+18, "conduction_bottom_at": "Γ", "distance_to_the_next_conduction_band_eV": 0.94, "hole_mass_mₑ": 4.0, "hole_density_of_states_mass_mₑ": 13, "effective_density_of_valence_states_at_300_K_per_cm3": 1.1e+21, "valence_top_at": "L", "distance_to_the_next_valence_band_eV": 0.0}, "structure": {"origin_choice": 2, "cell": {"a": 12.725}, "sites": [["Sr", "32e", 0.2363, 0.2363, 0.2363], ["P", "16c", 0, 0, 0], ["Se", "8b", 0.375, 0.375, 0.375]], "relaxed_in": "r²SCAN+rVV10", "starting_structure": "a calculated one from the Alexandria database"}, "ground_state": {"method": "r²SCAN+rVV10", "program": "dft", "energy_above_hull_meV_per_atom": 95, "magnetic_order": "none"}, "run_times": {"this_property": ["r²SCAN+rVV10 single point with band energies, 2 runs (14 atoms, 16 k-points): 10 s (bands at 1 k-point) and 15 s (bands at 10 k-points) on 4 vCPUs (AMD EPYC).", "r²SCAN+rVV10 single point with band energies, 5 runs (14 atoms, 16 k-points): from 12 s (bands at 61 k-points) to 28 s (bands at 320 k-points) on 16 vCPUs (AMD EPYC), summing to 1.7 min.", "BoltzTraP2, band interpolation and Boltzmann transport (14 atoms, 9 bands, 281 irreducible k-points): 12 s on 4 vCPUs (AMD EPYC).", "Together these used 30 vCPU-minutes."]}}